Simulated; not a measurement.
{"formula": "Ti3Ir", "space_group": "Pm-3n", "property": "sound speeds, the Debye temperature, and rough estimates of the thermal conductivity", "method": {"name": "Christoffel's equation for sound, starting from the crystal as relaxed in PBEsol", "program": "dft", "run_in": "PBEsol", "by_quantity": ["Debye temperature, longitudinal speed of sound, transverse speed of sound: PBEsol, from the elastic constants"], "in_general": "The elastic constants, from strained cells in the ground state's own method, give the speeds and the Debye temperature. Cahill's model gives the conductivity of a glass, and Slack's formula a rough one for the crystal, with no scattering calculated and the anharmonicity guessed from Poisson's ratio. In our test on 51 measured crystals, with r²SCAN's elastic constants, Slack's was typically off by a factor of 2.6, either way. The ground state's own program gives the stresses. Our own scripts fit the elastic constants to them, and apply the published formulas."}, "caution": "Some of these results are doubtful; see the notes after them.", "structure": {"cell": {"a": 4.955}, "sites": [["Ti", "6c", 0.25, 0, 0.5], ["Ir", "2a", 0, 0, 0]], "relaxed_in": "PBEsol", "starting_structure": "a measured one from the Crystallography Open Database"}, "values": {"longitudinal_sound_speed_of_a_polycrystal_in_km/s": 4.63, "shear_sound_speed_of_a_polycrystal_in_km/s": 1.16, "Debye_mean_of_the_sound_speeds_in_km/s": 1.32, "highest_sound_speed_in_any_direction_in_km/s": 4.73, "lowest_sound_speed_in_any_direction_in_km/s": 1.0, "acoustic_impedance_of_a_polycrystal_in_MRayl": 42.4, "Debye_temperature_from_the_elastic_constants_in_K": 158, "least_lattice_thermal_conductivity_at_300_K_by_Cahill's_model_in_W/(m_K)": 0.57, "lattice_thermal_conductivity_at_300_K_by_Slack's_formula_in_W/(m_K)": null}, "notes_on_the_results": {"notes": ["Sound, from the elastic constants by the DFT code's PBEsol: in a polycrystal 4.63 km/s lengthwise and 1.16 in shear, from a bulk modulus of 180 GPa, a shear modulus of 12.3 GPa and a density of 9.17 g/cm³. Its acoustic impedance is 42.4 MRayl.", "The three waves' speeds in km/s are 4.73, 1.00 and 1.00 along a. Over all directions they range from 1.00 to 4.73.", "Debye temperature: 158 K, from a mean speed of 1.32 km/s, which is over the single crystal's directions and weights the slowest waves most.", "Cahill's model gives 0.57 W/(m K) at 300 K for the conductivity that its lattice would have as a glass, which is roughly the least that it could have.", "In PBEsol it is a metal, whose electrons carry and scatter heat, so Slack's estimate is left out.", "A strain moves atoms by up to 0.07 Å, so a constant may depend on the strain's size."]}, "run_times": {"this_calculation": ["PBEsol relaxation in a fixed cell for the elastic constants, 3 runs (8 atoms, 14×14×14 k-mesh): from 5 s (1 step) to 76 s (5 steps) on 16 vCPUs, summing to 2.0 min.", "PBEsol single point for the elastic constants (8 atoms, 14×14×14 k-mesh): 8 s on 4 vCPUs (AMD EPYC).", "Together these used 32 vCPU-minutes."]}}